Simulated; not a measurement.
{"formula": "Ba2SnO4", "space_group": "I4/mmm", "property": "core-level binding energy in X-ray photoemission", "of": {"line": "O 1s"}, "method": {"name": "HSE06 without the valence electrons' spin–orbit coupling, with a core electron taken out of one atom in a supercell of 56 atoms, and the valence electrons relaxed (ΔSCF)", "program": "dft", "known_error": "In our tests without moments, this calculation in HSE06 missed 25 measured lines of B to Ti by 0.45 eV on average, mostly on the low side."}, "notes": ["The hole leaves the supercell charged. The DFT code adds 0.49 eV for its periodic images, with the electrons' permittivity of 4.0 to 4.1 that it gives in r²SCAN.", "Counted from the valence band's top, an energy tells as much of that top as of the atom's charge, and a spectrum that is counted from the Fermi level would lie higher.", "The sites of O are numbered as the structure lists them, and a value without a site is the mean over its atoms.", "The energies are the calculation's own, with no measured line to set their scale. In the supercell, the DFT code's search for a lower state of the electrons was off. Satellites, vibrations and surfaces are left out.", "The remaining notes are on the crystal's structure and ground state.", "The gap in r²SCAN is typically 20 to 30% too narrow, by our tests."], "structure": {"cell": {"a": 4.158, "c": 13.315}, "sites": [["Ba", "4e", 0, 0, 0.3539], ["Sn", "2a", 0, 0, 0], ["O", "4c", 0, 0.5, 0], ["O", "4e", 0, 0, 0.1552]], "relaxed_in": "r²SCAN", "starting_structure": "a measured one from the Crystallography Open Database"}, "values": {"binding_energy_from_the_valence_band_top_eV": 526.15, "binding_energy_from_the_valence_band_top_by_site_eV": {"O1": 526.47, "O2": 525.82}, "counted_from": "the valence band's top"}, "ground_state": {"method": "r²SCAN", "program": "dft", "energy_above_hull_meV_per_atom": 0, "magnetic_order": "none"}, "notes_on_the_results": {"notes": ["The same calculation in plain r²SCAN gives a mean of 527.59 eV. Part of that difference is the core's own, and alike in all of the element's crystals."]}, "run_times": {"this_property": ["HSE06 single point (7 atoms, 72 k-points): 9 s on 16 vCPUs (AMD EPYC).", "r²SCAN DFPT permittivity and Born charges with their ground state (7 atoms, 72 k-points, 72-point k-mesh for the density and further k-points of its own for the field's response): 16 s on 4 vCPUs (AMD EPYC).", "pydefect, image-charge correction: 2 s on 4 vCPUs (AMD EPYC).", "HSE06 ΔSCF core-level binding energy from a ground state and a spin-polarised core-hole run (56 atoms, 9 k-points): 8.2 min on 32 vCPUs (AMD EPYC).", "HSE06 ΔSCF core-level binding energy from a ground state and a spin-polarised core-hole run (56 atoms, 9 k-points): 16 min on 16 vCPUs (AMD EPYC).", "r²SCAN single point (7 atoms, 72 k-points): 5 s on 4 vCPUs (AMD EPYC).", "r²SCAN ΔSCF core-level binding energy from a ground state and a spin-polarised core-hole run, 2 runs (56 atoms, 9 k-points): 49 to 57 s each on 16 vCPUs (AMD EPYC).", "Together these used 9.2 vCPU-hours."]}}